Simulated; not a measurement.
{"formula": "Na3Nd2YS6", "space_group": "C2/m", "property": "effective masses", "method": {"name": "r²SCAN without spin–orbit coupling or phonons, as the bare bands' conductivity masses, averaged over each edge's carriers at 300 K", "program": "Our DFT code and BoltzTraP2 26.3.1", "known_error": "We have no test with 4f electrons in the core, and in our tests against HSE06 with spin–orbit coupling, r²SCAN's mean masses were 8% off for the electrons of 12 semiconductors and 13% off for the holes of nine, which were mostly too light."}, "notes": ["A carrier's mass is the harmonic mean over directions.", "The distance to the next band is the least at one k-point, among the states within 0.1 eV of the edge.", "Real 4f levels, which are left out, can lie within the gap, and then take the place of a band edge.", "Spin–orbit coupling splits a degenerate valence top, and can make the holes' density-of-states mass lighter.", "Coordinates of k are in the reciprocal axes of the conventional cell.", "The remaining notes are on the crystal's structure and ground state.", "Nd is calculated as trivalent, with its 4f electrons held in the core, so their moment and levels are left out. Its PAW file is pslibrary's, regenerated with an added f projector that was set by agreement with VASP.", "The gap in r²SCAN is usually too narrow, but the 4f levels that are left out, above all Pr's and Tb's, can really lie inside a wide gap, and make the real one narrower still."], "structure": {"cell": {"a": 7.059, "b": 12.226, "c": 7.045, "beta": 109.53}, "sites": [["Na", "2a", 0, 0, 0], ["Na", "4g", 0, 0.3336, 0], ["Nd", "4h", 0, 0.1666, 0.5], ["Y", "2d", 0, 0.5, 0.5], ["S", "4i", 0.2526, 0, 0.7321], ["S", "8j", 0.2403, 0.3375, 0.7334]], "relaxed_in": "r²SCAN", "starting_structure": "a calculated one from the Alexandria database"}, "values": {"electron_mass_mₑ": 0.56, "electron_masses_by_direction_mₑ": {"along b": 0.51, "along a": 0.51, "normal to the ab plane": 0.7}, "electron_density_of_states_mass_mₑ": 1.4, "effective_density_of_conduction_states_at_300_K_per_cm3": 4e+19, "conduction_bottom_at": "zone-boundary point k = (0, 1, 0)", "distance_to_the_next_conduction_band_eV": 0.38, "hole_mass_mₑ": 1.4, "hole_masses_by_direction_mₑ": {"normal to the ab plane": 1.0, "along b": 1.7, "along a": 1.8}, "hole_density_of_states_mass_mₑ": 4.5, "effective_density_of_valence_states_at_300_K_per_cm3": 2.4e+20, "valence_top_at": "Γ", "distance_to_the_next_valence_band_eV": 0.0}, "ground_state": {"method": "r²SCAN", "program": "our DFT code", "energy_above_hull_meV_per_atom": 4, "magnetic_order_without_4f_moments": "none"}, "notes_on_the_results": {"notes": ["Two bands meet at the valence top, to within 5 meV."]}, "run_times": {"this_property": ["Our DFT code, r²SCAN single point with band energies, 6 runs (12 atoms, 36 k-points): from 10 s (bands at 64 k-points) to 24 s (bands at 320 k-points) on 16 vCPUs (Intel Xeon), summing to 92 s.", "Our DFT code, r²SCAN single point with band energies (12 atoms, 36 k-points, bands at 1 k-point): 10 s on 4 vCPUs (Intel Xeon).", "BoltzTraP2, band interpolation and Boltzmann transport (12 atoms, 6 bands, 708 irreducible k-points): 23 s on 4 vCPUs (AMD EPYC).", "Together these used 27 vCPU-minutes."]}}